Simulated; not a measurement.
{"subject": "A step of wet etching: the Ge–Ge bond of Ge(OH)₃–GeH₃, attacked in water by H₃O⁺ (hydrolysis), with 3 further water molecules", "context": "The cluster is a free molecule that stands for one site of germanium, with no lattice to hold it. The etchant is met in acid baths. Clusters and etchants are crossed systematically, so this needn't be a workable etch, and one step's rate isn't a film's etch rate.", "cluster_smiles": "[OH][Ge:1]([OH])([OH])[GeH3:2]", "etchant_smiles": "[OH3+:3]", "numbered_atoms": "1 is the centre, 2 leaves it, and 3 or an atom like it attacks. Protons on N, O, S and halogens are free to move, so the names are of the starting forms.", "total_charge": 1, "method": {"search": "A learned potential (OrbMol-v2), with a correction for the solvent that we fitted to DFT, searched at random for the complexes, intermediates and saddles, with protons passing directly or by way of the other molecules. It kept only paths on which the named etchant breaks the named bond, though a water may bind the centre too, and which leave the cluster's other bonds whole. So an attack by another of the molecules, on another bond or on a capping group may be faster. Most of that search ran on a quicker network that we taught to copy the potential, which then refined the lowest. All structures are closed shells, so no path by way of radicals, or of the solid's own electrons and holes, was searched.", "structures_and_vibrations": "B3LYP-D4 in PySCF, in a C-PCM continuum of water with SMD's radii (but at least 2 Å for metals), then converged the lowest candidates, followed each saddle downhill to both its ends by relaxations in short steps, and gave the vibrations, by differences of its forces. Its basis is def2-SVP on H to F, and def2-TZVP on heavier atoms without the main groups' f functions, with diffuse functions on N, chalcogens and halogens. Every structure, vibration and energy here is from DFT or beyond. ", "energies": "Final energies are single points by PySCF, in the def2-TZVPD basis with density fitting, in SMD's continuum of water at 25 °C, with SMD18's radii for Br and I and at least 2 Å for each metal. Elements past Kr have def2's scalar-relativistic core potentials, and there is no other relativity, no spin–orbit coupling and no counterpoise correction. The second continuum is C-PCM, with 1.2 times the van der Waals radii (1.32 Å for H, and at least 2.4 Å for metals) and no surface tensions. The values in a vacuum are on the same structures. There most ions with two or more negative charges don't bind their last electrons, which only the basis holds in. CCSD(T) is a composite estimate of its basis limit in a vacuum, with ωB97M-V's solvation energy added: Hartree–Fock in quadruple zeta, MP2's correlation extrapolated from triple and quadruple zeta (both by PySCF), and Psi4's DLPNO-CCSD(T) less its local MP2 in triple zeta, with its normal cut-offs, but for a tight one on pairs and looser ones on triples. The bases are jun-cc-pV(n+d)Z for H, B to F and Al to Cl, cc-pwCVnZ for the d block, and aug-cc-pwCVnZ less its highest diffuse shell for the heavier p block, with core potentials from Cu on. The d block's outer cores and the heavier p block's d shells are correlated, and other cores are frozen. On 14 small reactions of ours, the local approximation was 0.014 eV (0.6% of their mean size) from canonical CCSD(T) on average, and at most 0.04 eV (3%), and bound every complex a little too weakly.", "charges_and_bond_orders": "Charges, Wiberg's bond orders (both in intrinsic atomic orbitals) and frontier levels are ωB97M-V's in SMD. Atoms are numbered by their lines in that point's own structure, and angles are in degrees.", "free_energies": "A free energy adds to each method's energy the zero-point and thermal terms of a rigid rotor and harmonic oscillator, with Grimme's free-rotor entropy for soft modes, at 1 mol/L. Each state is the lowest arrangement that was found for it, with no symmetry number or entropy of conformers, so values are for one bond. Changes of conformer and of hydrogen bonds, the moves of protons away from an intermediate's centre or within the reactants' and products' complexes, and a metal's uptake of water are all taken to be fast.", "barriers_and_rates": "The barrier is the largest rise in free energy along the path, from the separate reactants, their complex, or any intermediate that is reached before that rise's top. B3LYP-D4, with estimated thermal terms, judges which minima off the path are so reached. But where such a minimum seemed deep enough to raise the barrier, and its way in lay within about 30 kJ/mol of that top, ωB97M-V at 25 °C settles it for all methods. Every method's barrier is along the path that is lowest by ωB97M-V, which needn't be its own lowest. Rates are Eyring's, with no tunnelling or recrossing. The continuum is that of pure water at 25 °C at every temperature, which is a rough stand-in for a hot or concentrated bath, and its own entropy is counted in the energy. Bringing molecules together costs a gas's entropy here, so a barrier from the separate reactants probably grows too fast with temperature, by roughly 15 kJ/mol in 100 K, and these rates give no reliable activation energy."}, "known_errors": "These calculations missed their check against measurements, in every method. On 31 measured rates of molecules in water, ωB97M-V's barriers are 13 kJ/mol (17%) off on average, which is over a hundredfold in rate. It orders 49 of 53 clearly different pairs of molecules' rates rightly, but its differences are about as far off as the measured ones are large. Against 19 etch rates of Si, Ge and their compounds, each taken as one site's barrier, it's 27 kJ/mol (30%) off, and orders only 16 of 21 clear pairs rightly, so it doesn't predict selectivities. Its 22 activation energies are 30 kJ/mol (51%) too low on average. No molecule tested an oxidation, fluoride's attack on Si, or any bond of Si or Ge but Si–O, and nothing tested HfO₂, ZrO₂, a low-k film or any III–V compound but AlN. For bonds of Ge, ωB97M-V rightly makes SiGe slower than Si in TMAH, but with a barrier 40 kJ/mol (46%) too high. That of Ge in H₂O₂ is 57 (83%) too high, which wrongly makes it slower than Si there, though it really etches far faster. H₃O⁺ has to stay beside the bond, and one of its own few waters attacks, so its barrier is probably higher than in a bath. Water's own path also runs in such a bath, so a barrier above water's doesn't mean that this etchant slows the step. In our own tests, three new searches in place of the one, with an earlier and less thorough way of following them up, moved 102 barriers by 4 kJ/mol (6%) on average, 13 of them by over 10, and by at most 26. Converging and vibrating the structures again in a triple-zeta basis on every atom moved 21 smaller cases' barriers by 1.2 kJ/mol (1.4%) on average, and by at most 4. The forces leave out the grid's response. Adding it, on a finer grid, moved 34 structures' free energies by 0.3 kJ/mol on average (0.4% of a typical barrier), and by at most 3.", "separate_reactants": {"about": "The zero of every level is the cluster alone at 1 mol/L, and the etchant together with its waters at 1 mol/L, each in the continuum.", "cluster": {"centre": "Ge2", "centre's_charge": 1.37, "centre's_neighbours": [{"atoms": "Ge2–Ge5", "group": "GeH₃, which leaves", "length_ang": 2.442, "bond_order": 0.9, "charge": 0.26}, {"atoms": "Ge2–O1", "group": "OH", "length_ang": 1.804, "bond_order": 0.75, "charge": -0.89, "hydrogen_bonds_accepted": 0, "angle_from_the_leaving_atom": 117}, {"atoms": "Ge2–O3", "group": "OH", "length_ang": 1.799, "bond_order": 0.76, "charge": -0.88, "hydrogen_bonds_accepted": 0, "angle_from_the_leaving_atom": 117}, {"atoms": "Ge2–O4", "group": "OH", "length_ang": 1.813, "bond_order": 0.73, "charge": -0.89, "hydrogen_bonds_accepted": 0, "angle_from_the_leaving_atom": 114}], "highest_filled_eV": -9.989, "lowest_empty_eV": 0.733}, "etchant_with_its_waters": {"molecules": "H₃O⁺ + 3 H₂O", "highest_filled_eV": -12.24, "imaginary_modes_counted_as_real_per_cm": ["30i"]}}, "mechanism": "associative: the centre takes a new group, and the bond breaks afterwards", "lowest_path_found": [{"point": "the reactants' complex", "molecules": "Ge₂H₆O₃ + H₃O⁺ + 3 H₂O", "free_energy_at_25_C_kJ_per_mol": {"ωB97M-V": 22.0, "PBE0-D3(BJ)": 13.6, "r²SCAN-D4": 14.5, "LC-ωPBE-D3(BJ)": 22.7, "ωB97M-V in C-PCM": 14.7}, "energy_without_thermal_terms_by_ωB97M-V_kJ_per_mol": -47.8, "centre": "Ge2", "centre's_charge": 1.37, "centre's_neighbours": [{"atoms": "Ge2–Ge5", "group": "GeH₃, which leaves", "length_ang": 2.443, "bond_order": 0.9, "charge": 0.3}, {"atoms": "Ge2–O1", "group": "OH", "length_ang": 1.808, "bond_order": 0.73, "charge": -0.83, "hydrogen_bonds_accepted": 1, "angle_from_the_leaving_atom": 117}, {"atoms": "Ge2–O3", "group": "OH", "length_ang": 1.808, "bond_order": 0.73, "charge": -0.84, "hydrogen_bonds_accepted": 1, "angle_from_the_leaving_atom": 116}, {"atoms": "Ge2–O4", "group": "OH", "length_ang": 1.808, "bond_order": 0.73, "charge": -0.84, "hydrogen_bonds_accepted": 1, "angle_from_the_leaving_atom": 117}]}, {"point": "saddle 1", "what": "Between the two ends of its descents, Ge2–O7 forms and H17 moves from O6 to O1.", "unstable_mode_per_cm": "558i", "that_mode_mostly_changes": ["O1–H17", "O6–H17"], "free_energy_at_25_C_kJ_per_mol": {"ωB97M-V": 42.4, "PBE0-D3(BJ)": 42.8, "r²SCAN-D4": 38.2, "LC-ωPBE-D3(BJ)": 47.1, "ωB97M-V in C-PCM": 37.8}, "energy_without_thermal_terms_by_ωB97M-V_kJ_per_mol": -18.7, "centre": "Ge2", "centre's_charge": 1.32, "centre's_neighbours": [{"atoms": "Ge2–Ge5", "group": "GeH₃, which leaves", "length_ang": 2.434, "bond_order": 0.91, "charge": 0.33}, {"atoms": "Ge2–O1", "group": "OH", "length_ang": 1.902, "bond_order": 0.57, "charge": -0.74, "hydrogen_bonds_accepted": 1, "angle_from_the_leaving_atom": 107}, {"atoms": "Ge2–O3", "group": "OH", "length_ang": 1.8, "bond_order": 0.76, "charge": -0.84, "hydrogen_bonds_accepted": 1, "angle_from_the_leaving_atom": 122}, {"atoms": "Ge2–O4", "group": "OH", "length_ang": 1.804, "bond_order": 0.76, "charge": -0.87, "hydrogen_bonds_accepted": 0, "angle_from_the_leaving_atom": 120}, {"atoms": "Ge2–O7", "group": "OH₂", "length_ang": 2.623, "bond_order": 0.13, "charge": -0.76, "hydrogen_bonds_accepted": 0, "angle_from_the_leaving_atom": 78}], "other_changing_bonds": [{"atoms": "O1–H17", "length_ang": 1.217, "bond_order": 0.41}, {"atoms": "O6–H17", "length_ang": 1.2, "bond_order": 0.42}]}, {"point": "intermediate 1", "what": "an adduct", "molecules": "Ge₂H₉O₄⁺ + 3 H₂O", "free_energy_at_25_C_kJ_per_mol": {"ωB97M-V": 41.3, "PBE0-D3(BJ)": 46.5, "r²SCAN-D4": 40.1, "LC-ωPBE-D3(BJ)": 50.6, "ωB97M-V in C-PCM": 40.7}, "energy_without_thermal_terms_by_ωB97M-V_kJ_per_mol": -38.2, "centre": "Ge2", "centre's_charge": 1.31, "centre's_neighbours": [{"atoms": "Ge2–Ge5", "group": "GeH₃, which leaves", "length_ang": 2.439, "bond_order": 0.91, "charge": 0.32}, {"atoms": "Ge2–O1", "group": "OH₂", "length_ang": 2.151, "bond_order": 0.34, "charge": -0.7, "hydrogen_bonds_accepted": 0, "angle_from_the_leaving_atom": 94}, {"atoms": "Ge2–O3", "group": "OH", "length_ang": 1.818, "bond_order": 0.72, "charge": -0.83, "hydrogen_bonds_accepted": 1, "angle_from_the_leaving_atom": 122}, {"atoms": "Ge2–O4", "group": "OH", "length_ang": 1.799, "bond_order": 0.77, "charge": -0.86, "hydrogen_bonds_accepted": 0, "angle_from_the_leaving_atom": 125}, {"atoms": "Ge2–O7", "group": "OH₂", "length_ang": 2.044, "bond_order": 0.4, "charge": -0.69, "hydrogen_bonds_accepted": 0, "angle_from_the_leaving_atom": 99}]}, {"point": "saddle 2", "what": "Between the two ends of its descents, Ge2–Ge5 breaks, H18 moves from O8 to O6 and H23 moves from O3 to O9.", "unstable_mode_per_cm": "76i", "that_mode_mostly_changes": ["Ge2–Ge5"], "free_energy_at_25_C_kJ_per_mol": {"ωB97M-V": 208.1, "PBE0-D3(BJ)": 201.0, "r²SCAN-D4": 195.0, "LC-ωPBE-D3(BJ)": 222.9, "ωB97M-V in C-PCM": 229.6}, "energy_without_thermal_terms_by_ωB97M-V_kJ_per_mol": 135.9, "centre": "Ge2", "centre's_charge": 1.77, "centre's_neighbours": [{"atoms": "Ge2–Ge5", "group": "GeH₃, which leaves", "length_ang": 3.498, "bond_order": 0.1, "charge": -0.38}, {"atoms": "Ge2–O1", "group": "OH", "length_ang": 1.779, "bond_order": 0.77, "charge": -0.82, "hydrogen_bonds_accepted": 1, "angle_from_the_leaving_atom": 168}, {"atoms": "Ge2–O3", "group": "OH", "length_ang": 1.802, "bond_order": 0.7, "charge": -0.79, "hydrogen_bonds_accepted": 1, "angle_from_the_leaving_atom": 74}, {"atoms": "Ge2–O4", "group": "OH", "length_ang": 1.767, "bond_order": 0.81, "charge": -0.84, "hydrogen_bonds_accepted": 0, "angle_from_the_leaving_atom": 85}, {"atoms": "Ge2–O8", "group": "OH", "length_ang": 1.793, "bond_order": 0.72, "charge": -0.8, "hydrogen_bonds_accepted": 1, "angle_from_the_leaving_atom": 70}], "other_changing_bonds": [{"atoms": "O3–H23", "length_ang": 1.505, "bond_order": 0.19}, {"atoms": "O6–H18", "length_ang": 1.039, "bond_order": 0.62}, {"atoms": "O8–H18", "length_ang": 1.503, "bond_order": 0.2}, {"atoms": "O9–H23", "length_ang": 1.038, "bond_order": 0.62}]}, {"point": "intermediate 2", "what": "an intermediate with the bond broken and a new group on the centre", "molecules": "GeH₄O₄ + GeH₃⁻ + 2 H₃O⁺ + H₂O", "free_energy_at_25_C_kJ_per_mol": {"ωB97M-V": 207.6, "PBE0-D3(BJ)": 197.8, "r²SCAN-D4": 190.4, "LC-ωPBE-D3(BJ)": 221.1, "ωB97M-V in C-PCM": 235.2}, "energy_without_thermal_terms_by_ωB97M-V_kJ_per_mol": 134.1, "centre": "Ge2", "centre's_charge": 1.81, "centre's_neighbours": [{"atoms": "Ge2–Ge5", "group": "GeH₃, which leaves", "length_ang": 4.236, "bond_order": 0, "charge": -0.31}, {"atoms": "Ge2–O1", "group": "OH", "length_ang": 1.778, "bond_order": 0.77, "charge": -0.83, "hydrogen_bonds_accepted": 1, "angle_from_the_leaving_atom": 126}, {"atoms": "Ge2–O3", "group": "OH", "length_ang": 1.764, "bond_order": 0.82, "charge": -0.85, "hydrogen_bonds_accepted": 0, "angle_from_the_leaving_atom": 118}, {"atoms": "Ge2–O4", "group": "OH", "length_ang": 1.778, "bond_order": 0.75, "charge": -0.81, "hydrogen_bonds_accepted": 1, "angle_from_the_leaving_atom": 44}, {"atoms": "Ge2–O8", "group": "OH", "length_ang": 1.791, "bond_order": 0.72, "charge": -0.81, "hydrogen_bonds_accepted": 1, "angle_from_the_leaving_atom": 68}]}, {"point": "saddle 3", "what": "Between the two ends of its descents, H11 moves from O9 to O3 and H18 moves from O3 to Ge5.", "unstable_mode_per_cm": "799i", "that_mode_mostly_changes": ["O9–H11", "O3–H11", "Ge5–H18"], "free_energy_at_25_C_kJ_per_mol": {"ωB97M-V": 191.4, "PBE0-D3(BJ)": 177.4, "r²SCAN-D4": 169.6, "LC-ωPBE-D3(BJ)": 197.5, "ωB97M-V in C-PCM": 202.4}, "energy_without_thermal_terms_by_ωB97M-V_kJ_per_mol": 139.1, "note": "By ωB97M-V, with the thermal terms, it lies under a neighbouring minimum, and so is no barrier from that side.", "centre": "Ge2", "centre's_charge": 1.82, "centre's_neighbours": [{"atoms": "Ge2–Ge5", "group": "GeH₃, which leaves", "length_ang": 4.102, "bond_order": 0, "charge": -0.22}, {"atoms": "Ge2–O1", "group": "OH", "length_ang": 1.76, "bond_order": 0.82, "charge": -0.85, "hydrogen_bonds_accepted": 0, "angle_from_the_leaving_atom": 156}, {"atoms": "Ge2–O3", "group": "OH₂", "length_ang": 1.79, "bond_order": 0.7, "charge": -0.77, "hydrogen_bonds_accepted": 0, "angle_from_the_leaving_atom": 45}, {"atoms": "Ge2–O4", "group": "OH", "length_ang": 1.761, "bond_order": 0.81, "charge": -0.85, "hydrogen_bonds_accepted": 0, "angle_from_the_leaving_atom": 81}, {"atoms": "Ge2–O7", "group": "OH", "length_ang": 1.792, "bond_order": 0.71, "charge": -0.81, "hydrogen_bonds_accepted": 1, "angle_from_the_leaving_atom": 86}], "other_changing_bonds": [{"atoms": "O3–H11", "length_ang": 1.206, "bond_order": 0.42}, {"atoms": "O3–H18", "length_ang": 1.109, "bond_order": 0.53}, {"atoms": "Ge5–H18", "length_ang": 2.012, "bond_order": 0.36}, {"atoms": "O9–H11", "length_ang": 1.212, "bond_order": 0.41}]}, {"point": "the products' complex", "molecules": "GeH₄O₄ + GeH₄ + H₃O⁺ + 2 H₂O", "free_energy_at_25_C_kJ_per_mol": {"ωB97M-V": 41.0, "PBE0-D3(BJ)": 47.0, "r²SCAN-D4": 37.8, "LC-ωPBE-D3(BJ)": 42.1, "ωB97M-V in C-PCM": 51.7}, "energy_without_thermal_terms_by_ωB97M-V_kJ_per_mol": -23.2, "centre": "Ge2", "centre's_charge": 1.8, "centre's_neighbours": [{"atoms": "Ge2–Ge5", "group": "GeH₄, which leaves", "length_ang": 4.375, "bond_order": 0, "charge": 0.38}, {"atoms": "Ge2–O1", "group": "OH", "length_ang": 1.767, "bond_order": 0.81, "charge": -0.85, "hydrogen_bonds_accepted": 0}, {"atoms": "Ge2–O3", "group": "OH", "length_ang": 1.792, "bond_order": 0.72, "charge": -0.82, "hydrogen_bonds_accepted": 1}, {"atoms": "Ge2–O4", "group": "OH", "length_ang": 1.784, "bond_order": 0.75, "charge": -0.83, "hydrogen_bonds_accepted": 1}, {"atoms": "Ge2–O9", "group": "OH", "length_ang": 1.759, "bond_order": 0.81, "charge": -0.87, "hydrogen_bonds_accepted": 0}]}], "barrier": {"at_25_C_kJ_per_mol": {"ωB97M-V": 208.1, "PBE0-D3(BJ)": 201.0, "r²SCAN-D4": 195.0, "LC-ωPBE-D3(BJ)": 222.9, "ωB97M-V in C-PCM": 235.2}, "range_over_the_methods_kJ_per_mol": 40.2, "that_range_as_percent_of_ωB97M-V's_barrier": 19, "by_ωB97M-V_it_runs": "from the separate reactants to saddle 2", "its_parts_by_ωB97M-V_kJ_per_mol": {"energy_in_a_vacuum": 220.9, "the_continuum": -85.0, "zero_point_energy": 9.5, "thermal_enthalpy": -9.1, "minus_T_times_entropy": 71.8}, "the_same_rise_by_the_structures'_B3LYP-D4_kJ_per_mol": 217.8}, "rates": [{"celsius": 25, "barrier_by_ωB97M-V_kJ_per_mol": 208.1, "log10_of_the_rate_per_second_with_1_mol_per_L_of_etchant": {"ωB97M-V": -23.7, "PBE0-D3(BJ)": -22.4, "r²SCAN-D4": -21.4, "LC-ωPBE-D3(BJ)": -26.3, "ωB97M-V in C-PCM": -28.4}, "log10_of_the_dilute_rate_constant_from_the_separate_reactants_by_ωB97M-V_L_per_mol_s": -23.7}, {"celsius": 80, "barrier_by_ωB97M-V_kJ_per_mol": 220.7, "log10_of_the_rate_per_second_with_1_mol_per_L_of_etchant": {"ωB97M-V": -19.8, "PBE0-D3(BJ)": -18.7, "r²SCAN-D4": -17.8, "LC-ωPBE-D3(BJ)": -22.0, "ωB97M-V in C-PCM": -23.8}}, {"celsius": 160, "barrier_by_ωB97M-V_kJ_per_mol": 239.0, "log10_of_the_rate_per_second_with_1_mol_per_L_of_etchant": {"ωB97M-V": -15.9, "PBE0-D3(BJ)": -15.0, "r²SCAN-D4": -14.3, "LC-ωPBE-D3(BJ)": -17.7, "ωB97M-V in C-PCM": -19.1}}], "another_path": {"mechanism": "direct: no adduct of the new group was found to lie on the path", "points": ["the reactants' complex", {"point": "saddle 4", "what": "Between the two ends of its descents, Ge2–O9 forms, Ge2–Ge5 breaks and H23 moves from O9 to Ge5.", "unstable_mode_per_cm": "147i", "that_mode_mostly_changes": ["Ge5–H23", "Ge2–Ge5"], "free_energy_at_25_C_kJ_per_mol": {"ωB97M-V": 208.8, "PBE0-D3(BJ)": 200.7, "r²SCAN-D4": 194.5, "LC-ωPBE-D3(BJ)": 222.4, "ωB97M-V in C-PCM": 223.4}, "energy_without_thermal_terms_by_ωB97M-V_kJ_per_mol": 142.1, "centre": "Ge2", "centre's_charge": 1.77, "centre's_neighbours": [{"atoms": "Ge2–Ge5", "group": "GeH₃, which leaves", "length_ang": 3.434, "bond_order": 0.14, "charge": -0.32}, {"atoms": "Ge2–O1", "group": "OH", "length_ang": 1.77, "bond_order": 0.79, "charge": -0.8, "hydrogen_bonds_accepted": 1, "angle_from_the_leaving_atom": 80}, {"atoms": "Ge2–O3", "group": "OH", "length_ang": 1.778, "bond_order": 0.76, "charge": -0.81, "hydrogen_bonds_accepted": 1, "angle_from_the_leaving_atom": 168}, {"atoms": "Ge2–O4", "group": "OH", "length_ang": 1.759, "bond_order": 0.84, "charge": -0.83, "hydrogen_bonds_accepted": 0, "angle_from_the_leaving_atom": 84}, {"atoms": "Ge2–O9", "group": "OH₂", "length_ang": 1.875, "bond_order": 0.55, "charge": -0.67, "hydrogen_bonds_accepted": 0, "angle_from_the_leaving_atom": 67}], "other_changing_bonds": [{"atoms": "Ge5–H23", "length_ang": 2.255, "bond_order": 0.18}, {"atoms": "O9–H23", "length_ang": 1.03, "bond_order": 0.64}]}, "the products' complex"], "barrier_at_25_C_kJ_per_mol": {"ωB97M-V": 208.8, "PBE0-D3(BJ)": 200.7, "r²SCAN-D4": 194.5, "LC-ωPBE-D3(BJ)": 222.4, "ωB97M-V in C-PCM": 223.4}}, "net_reaction": {"about": "That bond's reaction with the neutral reagent, between separate molecules in the continuum with no explicit water, each at 1 mol/L but for water, which is pure. Against eight measured equilibria, ωB97M-V's net reactions are 28 kJ/mol (109%) too favourable for the four in which HF replaces a borate's OH, and 6 (47%) off on average for the rest.", "smiles": "O + [OH][Ge]([OH])([OH])[GeH3] >> [GeH4] + [OH][Ge]([OH])([OH])[OH]", "free_energy_at_25_C_kJ_per_mol": {"ωB97M-V": -9.5, "PBE0-D3(BJ)": 0.4, "r²SCAN-D4": -10.1, "LC-ωPBE-D3(BJ)": -8.6, "CCSD(T)": -6.6, "ωB97M-V in C-PCM": -18.8}, "energy_without_thermal_terms_by_ωB97M-V_kJ_per_mol": 5.3}, "other_saddles_or_held_points": {"about": "These are the structures' own B3LYP-D4 energies, with no thermal terms, above the reactants' complex. None is on the paths above.", "list": [{"between": ["the reactants' complex", "intermediate 2"], "is_a_saddle": true, "energy_kJ_per_mol": 212.0, "changing_bonds_ang": ["Ge–Ge 3.43", "O–H 1.04", "O–H 1.49"]}]}, "starts_in_the_search": 7972, "series": ["Ge–GeH₃, with OH or GeH₃ on the centre, in which what changes is the number of GeH₃ groups on the centre", "Ge–GeH₃, with H or OH on the centre, in which what changes is the number of OH groups on the centre", "Ge–GeH₃, with OH or F on the centre, in which what changes is the number of F groups on the centre", "M(OH)₃–M′H₃, in which what changes is the elements M and M′", "Ge(OH)₃–GeH₃ with each etchant"], "structures_ang": {"the separate cluster": ["O -0.567 -2.142 0.263", "Ge 0.351 -0.594 0.139", "O 1.337 -0.820 1.627", "O 1.568 -0.811 -1.187", "Ge -0.968 1.454 -0.036", "H -1.269 -2.207 -0.403", "H 1.903 -0.053 1.808", "H 1.298 -0.361 -2.004", "H -2.002 1.441 1.099", "H -1.651 1.455 -1.410", "H -0.002 2.638 0.104"], "the reactants' complex": ["O -1.162 -1.107 0.865", "Ge 0.460 -1.446 0.143", "O 0.252 -0.803 -1.534", "O 1.473 -0.158 0.907", "Ge 1.284 -3.738 0.330", "O -1.014 2.738 -0.196", "O 0.156 1.796 -2.267", "O -2.797 0.969 0.292", "O 0.613 2.276 1.722", "H -1.308 -1.552 1.715", "H -0.120 -1.452 -2.153", "H 2.426 -0.288 0.776", "H 0.411 -4.600 -0.589", "H 1.144 -4.145 1.802", "H 2.749 -3.722 -0.123", "H -0.526 2.411 -1.043", "H -3.336 0.741 -0.481", "H -0.351 2.615 0.582", "H 1.062 2.121 -2.384", "H 0.243 0.834 -2.039", "H -1.773 2.060 -0.027", "H -2.247 0.166 0.482", "H 0.992 1.398 1.459", "H 1.366 2.886 1.760"], "saddle 1": ["O -1.151 1.442 -1.153", "Ge -0.545 -0.279 -0.616", "O 0.114 0.351 0.935", "O 0.802 -0.485 -1.799", "Ge -2.467 -1.772 -0.679", "O 0.484 3.215 -1.270", "O 0.498 -2.574 0.110", "O 0.636 -1.696 2.739", "O 1.986 2.289 0.625", "H -1.737 1.431 -1.928", "H 0.290 -0.344 1.611", "H 0.971 0.343 -2.279", "H -2.605 -2.369 0.726", "H -3.693 -0.927 -1.058", "H -2.170 -2.843 -1.733", "H 0.961 3.198 -2.117", "H -0.338 2.342 -1.260", "H 1.151 2.946 -0.548", "H 1.387 -2.600 -0.275", "H 0.640 -2.468 1.075", "H -0.053 -1.947 3.375", "H 1.458 -1.659 3.253", "H 1.358 1.554 0.851", "H 2.024 2.852 1.414"], "intermediate 1": ["O -1.694 1.321 -0.385", "Ge -0.797 -0.618 -0.133", "O -0.110 0.061 1.407", "O 0.251 -0.307 -1.562", "Ge -2.938 -1.786 -0.200", "O 0.353 2.965 -0.584", "O 0.425 -2.235 0.129", "O 2.890 -1.423 0.200", "O 2.219 1.250 0.673", "H -2.264 1.409 -1.167", "H -0.683 0.752 1.775", "H -0.002 0.508 -2.023", "H -3.699 -1.372 1.065", "H -3.652 -1.311 -1.471", "H -2.644 -3.290 -0.229", "H 0.292 3.799 -0.094", "H -0.972 2.026 -0.465", "H 1.093 2.469 -0.163", "H 1.411 -1.969 0.161", "H 0.241 -2.750 0.933", "H 2.801 -0.444 0.295", "H 3.337 -1.561 -0.650", "H 1.416 0.854 1.094", "H 2.725 1.653 1.395"], "saddle 2": ["O -1.294 -1.818 -0.153", "Ge 0.115 -1.144 0.697", "O -0.500 0.385 1.424", "O 0.597 -2.346 1.900", "Ge 2.923 0.629 1.797", "O 0.324 0.248 -2.738", "O -2.095 0.056 -1.919", "O 1.252 -0.887 -0.666", "O -1.973 1.818 -0.067", "H -1.971 -2.173 0.448", "H 0.216 0.884 1.871", "H 1.408 -2.082 2.371", "H 3.764 0.156 3.058", "H 1.903 1.553 2.624", "H 3.883 1.818 1.363", "H -0.685 0.197 -2.554", "H -2.828 2.003 0.364", "H 0.772 -0.217 -1.923", "H -2.862 -0.083 -2.498", "H -1.987 -0.752 -1.350", "H 0.518 -0.275 -3.538", "H 2.037 -0.439 -0.244", "H -1.380 1.281 0.594", "H -2.138 1.188 -0.861"], "intermediate 2": ["O -1.751 -1.610 0.738", "Ge -0.007 -1.537 1.075", "O 0.556 -2.630 2.339", "O 0.452 0.104 1.582", "Ge 2.677 1.428 -0.320", "O 0.046 -0.013 -2.198", "O -2.155 0.527 -0.940", "O 0.641 -1.922 -0.550", "O -1.237 1.898 1.031", "H -2.298 -1.587 1.542", "H 0.306 -3.557 2.178", "H 1.268 0.475 1.064", "H 3.938 0.752 -1.017", "H 1.887 1.671 -1.713", "H 3.272 2.903 -0.282", "H 0.723 0.699 -2.011", "H 0.332 -0.816 -1.634", "H -2.260 -0.317 -0.434", "H -2.989 0.697 -1.408", "H -1.709 1.481 0.225", "H 1.594 -2.122 -0.549", "H -0.845 0.283 -1.795", "H -1.897 2.020 1.740", "H -0.545 1.173 1.339"], "saddle 3": ["O 1.878 -0.232 3.176", "Ge 0.730 0.478 2.046", "O 1.395 0.636 0.392", "O 0.376 2.056 2.743", "Ge -0.471 2.404 -1.370", "O -0.449 -2.198 -1.860", "O -0.723 -0.549 1.825", "O -1.950 -0.658 -0.423", "O 1.920 -1.325 -0.919", "H 2.044 -1.175 3.005", "H 1.657 -0.358 -0.237", "H -0.152 2.615 2.147", "H -0.278 2.703 -2.910", "H -1.900 1.687 -1.518", "H -1.042 3.812 -0.934", "H -0.543 -2.049 -2.816", "H -0.634 -3.143 -1.724", "H 0.790 1.305 -0.253", "H -1.486 -0.603 0.490", "H -1.266 -0.657 2.624", "H -1.391 -1.278 -1.014", "H -1.910 0.250 -0.830", "H 1.071 -1.711 -1.272", "H 2.334 -2.011 -0.367"], "the products' complex": ["O -0.362 3.145 -1.259", "Ge 0.345 1.620 -0.714", "O -0.270 0.186 -1.596", "O 2.082 1.465 -1.086", "Ge -3.255 -0.402 0.735", "O 0.737 -1.895 -0.330", "O 3.094 -1.071 -0.693", "O 0.212 -0.978 2.054", "O -0.028 1.593 1.005", "H -0.153 3.348 -2.186", "H -1.242 0.174 -1.648", "H 2.617 2.166 -0.678", "H -2.848 0.125 2.121", "H -3.054 0.705 -0.316", "H -4.736 -0.820 0.757", "H 0.245 -1.213 -0.887", "H 1.743 -1.653 -0.481", "H 0.529 -1.638 0.629", "H 2.861 -0.130 -0.887", "H 3.518 -1.411 -1.497", "H 0.080 0.697 1.407", "H -0.624 -1.273 2.451", "H -2.385 -1.617 0.370", "H 0.893 -1.124 2.731"], "saddle 4": ["O -0.691 -1.276 0.903", "Ge 0.623 -1.191 -0.279", "O -0.293 -1.417 -1.785", "O 1.908 -2.393 -0.295", "Ge 2.244 -0.038 2.521", "O -3.074 -0.044 0.221", "O -2.043 0.538 -1.990", "O -0.272 2.381 -1.254", "O 1.344 0.526 -0.495", "H -0.380 -1.083 1.807", "H 0.265 -1.609 -2.558", "H 2.538 -2.265 0.438", "H 1.201 -0.526 3.608", "H 3.447 -0.981 2.920", "H 2.724 1.279 3.249", "H -2.306 -0.550 0.578", "H -1.459 1.328 -1.786", "H -3.809 -0.676 0.169", "H -2.565 0.327 -1.101", "H -1.399 -0.234 -2.077", "H -0.568 2.964 -0.533", "H 0.710 1.295 -0.770", "H 1.749 0.677 0.440", "H 0.105 2.967 -1.932"]}, "run_times": ["search by a learned potential (OrbMol-v2) plus a model of solvation (24 atoms): 792 s on 32 vCPUs (AMD EPYC).", "convergence of saddles, with the descents to their ends, by B3LYP-D4 in C-PCM water, in PySCF, 5 runs (24 atoms): 782 to 2,970 s each on 8 vCPUs (AMD EPYC).", "relaxation of the lowest candidates by B3LYP-D4 in C-PCM water, in PySCF, 5 runs (24 atoms): 129 to 493 s each on 8 vCPUs (AMD EPYC, Intel Xeon).", "vibrations by B3LYP-D4 in C-PCM water, in PySCF, 8 runs (24 atoms): 659 to 1,242 s each on 16 vCPUs (AMD EPYC, Intel Xeon).", "def2-TZVPD single points in PySCF, in four functionals in SMD water, and in ωB97M-V also in C-PCM and a vacuum, 15 runs (3 to 24 atoms): 18 to 1,185 s each on 4 vCPUs (AMD EPYC, Intel Xeon).", "search by a learned potential (OrbMol-v2) plus a model of solvation, 3 runs (11 to 13 atoms): 94 to 310 s each on 16 vCPUs (AMD EPYC, Intel Xeon).", "relaxation of the lowest candidates by B3LYP-D4 in C-PCM water, in PySCF, 5 runs (3 to 13 atoms): 17 to 139 s each on 4 vCPUs (AMD EPYC, Intel Xeon).", "vibrations by B3LYP-D4 in C-PCM water, in PySCF, 5 runs (3 to 13 atoms): 7 to 210 s each on 4 vCPUs (AMD EPYC, Intel Xeon).", "search by a learned potential (OrbMol-v2) plus a model of solvation, 3 runs (3 to 9 atoms): 10 to 198 s each on 4 vCPUs (AMD EPYC, Intel Xeon)."]}